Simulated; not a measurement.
{"formula": "Sr2AgAu6Al", "space_group": "C2/m", "property": "relaxed structure and formation energy", "method": {"name": "r²SCAN", "program": "dft", "known_error": "On alloys and other crystals with few anions or none in our tests, it missed measured formation enthalpies by 0.05 eV per atom and volumes by 1.5% on average. Its competing phases and elements may have used any of our builds. Put on one zero, their energies agreed within 0.13 meV per atom in nine of ten, but about one magnetic run in fifty ended in another state."}, "notes": ["A learned potential took the relaxation's first steps, and DFT finished it. No distortion of lower symmetry was looked for, except any that an order of spins or orbitals brings, so the crystal may be unstable against one.", "The values with spin–orbit coupling rest on a further run, with no atom moved. All the others leave it out.", "The hull is built from a list of measured and predicted phases of these elements, in the same method. Most of those were relaxed by a learned potential and then loosely by DFT, which in a few left the potential's cell as it was.", "In our tests the cohesive energies of 22 transition metals missed by 0.4 eV per atom on average, and a compound carries its elements' errors in proportion.", "The states at the Fermi level are averaged over about 0.1 eV.", "A label such as Au1 counts that element's sites, in the structure's order.", "The formation energy is relative to fcc Sr (ferromagnetic in r²SCAN, unlike the real metal; the moments lower that metal by about 8 meV per Sr atom), fcc Ag, fcc Au and fcc Al.", "Our list of phases has no other structure of this formula, so none was compared."], "values": {"formation_energy_eV_per_atom": -0.52, "energy_above_hull_meV_per_atom": 80, "cohesive_energy_eV_per_atom": 3.58, "band_gap_eV": 0.0, "states_at_fermi_level_per_eV_per_atom": 0.32, "unenhanced_sommerfeld_coefficient_mJ_per_K2_per_mol_of_atoms": 0.75, "density_g_per_cm3": 10.49, "volume_Å3_per_atom": 23.62, "magnetic_order": "none", "formation_energy_with_spin_orbit_eV_per_atom": -0.523, "band_gap_with_spin_orbit_eV": 0.0, "states_at_fermi_level_with_spin_orbit_per_eV_per_atom": 0.34, "dimensions_of_bonding": 3, "is_polar": false, "nearest_neighbours_Å": {"Au–Al": 2.54, "Ag–Au": 2.77, "Sr–Au": 3.24}, "neighbours": {"Sr": "9 Au at 3.24 to 3.75 Å and 2 Ag at 3.55 Å", "Ag": "6 Au at 2.77 Å and 4 Sr at 3.55 Å", "Au1": "1 Al at 2.58 Å, 1 Ag at 2.77 Å, 4 Au (2 at 2.87 and 2 at 2.91 Å) and 3 Sr (2 at 3.24 and 1 at 3.75 Å) [2 more Au at 3.44 Å]", "Au2": "1 Al at 2.54 Å, 4 Au at 2.74 to 2.91 Å, 1 Ag at 2.77 Å and 3 Sr (1 at 3.26, 1 at 3.41 and 1 at 3.71 Å)", "Al": "6 Au (4 at 2.54 and 2 at 2.58 Å)"}, "shortest_distances_of_other_pairs_Å": {"Sr–Al": 3.79}, "lowest_mixture_of_other_formulas": [{"formula": "Sr2Au6Al3", "space_group": "R-3c", "share_of_atoms": 0.367, "formation_energy_eV_per_atom": -0.702, "structure_is_by_analogy": true}, {"formula": "SrAu2", "space_group": "Imma", "share_of_atoms": 0.3, "formation_energy_eV_per_atom": -0.793, "structure_is_from": "the Materials Project"}, {"formula": "SrAu5", "space_group": "P6/mmm", "share_of_atoms": 0.2, "formation_energy_eV_per_atom": -0.482, "structure_is_from": "the Materials Project"}, {"formula": "Ag3Au", "space_group": "Pm-3m", "share_of_atoms": 0.133, "formation_energy_eV_per_atom": -0.059, "structure_is_from": "the Materials Project"}], "energy_above_that_mixture_meV_per_atom": 80}, "structure": {"cell": {"a": 12.58, "b": 5.514, "c": 9.058, "beta": 131.25}, "sites": [["Sr", "4i", 0.2659, 0, 0.8152], ["Ag", "2a", 0, 0, 0], ["Au", "4i", 0.2505, 0, 0.387], ["Au", "8j", 0.0051, 0.248, 0.2699], ["Al", "2d", 0, 0.5, 0.5]], "relaxed_in": "r²SCAN", "before_relaxation": {"source": "a calculated one from the Alexandria database", "space_group": "C2/m", "cell": {"a": 12.658, "b": 5.534, "c": 9.178, "beta": 131.01}, "sites": [["Sr", "4i", 0.2681, 0, 0.8136], ["Ag", "2a", 0, 0, 0], ["Au", "4i", 0.2508, 0, 0.3901], ["Au", "8j", 0.0003, 0.2486, 0.2656], ["Al", "2d", 0, 0.5, 0.5]]}}, "notes_on_the_results": {"notes": ["No lower state came from starting with parallel spins."]}, "run_times": {"relaxation_and_ground_state": ["The learned potential PET-MAD, first guess at the structure, which DFT may not use (10 atoms): 18 s on 4 vCPUs (Intel Xeon).", "r²SCAN single point, 2 runs (10 atoms): 13 s (45 k-points, spin-polarised) and 18 s (160 k-points, light settings) on 4 vCPUs.", "r²SCAN single point, 3 runs (10 atoms): from 7 s to 11 s (both of those: 160 k-points, spin-polarised, light settings) on 16 vCPUs (AMD EPYC), summing to 27 s.", "r²SCAN relaxation, 2 runs (10 atoms): 11 s (180 k-points, 6 steps) and 13 s (384 k-points, 4 steps) on 16 vCPUs (AMD EPYC).", "r²SCAN single point with band energies (10 atoms, 200 k-points, bands at 276 k-points): 27 s on 16 vCPUs (Intel Xeon).", "r²SCAN single point with density of states (10 atoms, 108 k-points, 864-point k-mesh for the density of states): 9 s on 16 vCPUs (AMD EPYC).", "r²SCAN+SOC single point with density of states (10 atoms, 108 k-points, 864-point k-mesh for the density of states): 48 s on 16 vCPUs (AMD EPYC).", "Together these used 39 vCPU-minutes."]}}